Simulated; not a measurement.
{"formula": "Rb2TaNbO6", "space_group": "Fm-3m", "property": "relaxed structure and formation energy", "method": {"name": "r²SCAN", "program": "dft", "known_error": "On oxides and halides in our tests, it missed measured formation enthalpies by 0.07 eV per atom and volumes by 1% on average. Its competing phases and elements may have used any of our builds. Put on one zero, their energies agreed within 0.13 meV per atom in nine of ten, but about one magnetic run in fifty ended in another state."}, "notes": ["A learned potential took the relaxation's first steps, and DFT finished it. No distortion of lower symmetry was looked for, except any that an order of spins or orbitals brings, so the crystal may be unstable against one.", "The values with spin–orbit coupling rest on a further run, with no atom moved. All the others leave it out.", "The hull is built from a list of measured and predicted phases of these elements, in the same method. Most of those were relaxed by a learned potential and then loosely by DFT, which in a few left the potential's cell as it was.", "In our tests the cohesive energies of 22 transition metals missed by 0.4 eV per atom on average, and a compound carries its elements' errors in proportion.", "The formation energy is relative to bcc Rb, bcc Ta, bcc Nb and O₂ molecules.", "Our list of phases has no other structure of this formula, so none was compared.", "The gap in r²SCAN is typically 20 to 30% too narrow, by our tests."], "structure": {"cell": {"a": 8.073}, "sites": [["Rb", "8c", 0.25, 0.25, 0.25], ["Ta", "4a", 0, 0, 0], ["Nb", "4b", 0.5, 0.5, 0.5], ["O", "24e", 0.2497, 0, 0]], "relaxed_in": "r²SCAN", "before_relaxation": {"source": "a calculated one from the Alexandria database", "space_group": "Fm-3m", "cell": {"a": 8.169}, "sites": [["Rb", "8c", 0.25, 0.25, 0.25], ["Ta", "4a", 0, 0, 0], ["Nb", "4b", 0.5, 0.5, 0.5], ["O", "24e", 0.2489, 0, 0]]}}, "values": {"formation_energy_eV_per_atom": -2.753, "energy_above_hull_meV_per_atom": 38, "cohesive_energy_eV_per_atom": 6.05, "band_gap_eV": 2.14, "gap_is_direct": true, "least_direct_gap_eV": 2.14, "density_g_per_cm3": 6.83, "volume_Å3_per_atom": 13.15, "magnetic_order": "none", "formation_energy_with_spin_orbit_eV_per_atom": -2.751, "band_gap_with_spin_orbit_eV": 2.06, "least_direct_gap_with_spin_orbit_eV": 2.06, "dimensions_of_bonding": 3, "is_polar": false, "nearest_neighbours_Å": {"Nb–O": 2.02, "Ta–O": 2.02, "Rb–O": 2.85}, "neighbours": {"Rb": "12 O at 2.85 Å [RbO₁₂ cuboctahedron]", "Ta": "6 O at 2.02 Å [TaO₆ octahedron]", "Nb": "6 O at 2.02 Å [NbO₆ octahedron]", "O": "1 Ta at 2.02 Å, 1 Nb at 2.02 Å (Ta–O–Nb 180°) and 4 Rb at 2.85 Å"}, "shortest_distances_of_other_pairs_Å": {"Rb–Ta": 3.5, "Rb–Nb": 3.5}, "lowest_mixture_of_other_formulas": [{"formula": "RbNbO3", "space_group": "P-1", "share_of_atoms": 0.5, "formation_energy_eV_per_atom": -2.728, "structure_is_from": "the Materials Project"}, {"formula": "RbTaO3", "space_group": "C2/m", "share_of_atoms": 0.5, "formation_energy_eV_per_atom": -2.854, "structure_is_from": "the Materials Project"}], "energy_above_that_mixture_meV_per_atom": 38}, "notes_on_the_results": {"notes": ["Through its 6 O, Ta shares corners with 6 Nb. Through its 6 O, Nb shares corners with 6 Ta. That count leaves out Rb.", "No moments survive from a start with parallel spins.", "The band gap is direct, at Γ."]}, "run_times": {"relaxation_and_ground_state": ["The learned potential PET-MAD, first guess at the structure, which DFT may not use (10 atoms): 12 s on 4 vCPUs (AMD EPYC).", "r²SCAN single point, 3 runs (10 atoms): from 5 s (4×4×4 k-mesh) to 8 s (4×4×4 k-mesh, spin-polarised) on 4 vCPUs (Intel Xeon), summing to 19 s.", "r²SCAN relaxation (10 atoms, 4×4×4 k-mesh, 5 steps): 15 s on 4 vCPUs (Intel Xeon).", "r²SCAN single point with band energies, 2 runs (10 atoms, 4×4×4 k-mesh): 5 s (bands at 2 k-points) and 6 s (bands at 32 k-points) on 4 vCPUs (Intel Xeon).", "r²SCAN+SOC single point with band energies (10 atoms, 4×4×4 k-mesh, bands at 5 k-points): 9 s on 4 vCPUs (Intel Xeon).", "Together these used 4.4 vCPU-minutes."]}}